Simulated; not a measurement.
{"formula": "Ti2In", "space_group": "I4/mmm", "property": "Bader charges", "method": {"name": "r²SCAN, with Bader's analysis of the density", "program": "our DFT code", "known_error": "In our tests on over 100 crystals, our DFT code's and VASP's mean charges of an element differed by 0.01 e in the median, and by about 0.3 e at most, in perchlorates, where our DFT code's match a calculation with all the electrons."}, "notes": ["A Bader charge is not an oxidation state: in a salt it's usually smaller, and in an alloy it also counts how the atoms share the space.", "Our own script averages the atoms' charges, and gives any maximum of the density on a bond between two like atoms of a non-metal or metalloid to those atoms.", "Electrons between the atoms, as in an electride, count as an atom's unless the density has a maximum there.", "The remaining notes are on the crystal's structure and ground state.", "r²SCAN can give a metal moments that are too large, or that the real one lacks, and can choose the wrong order."], "caution": "The crystal's structure or ground state is in some doubt; see the notes after the results.", "values": {"mean_charges_e": {"Ti": 0.52, "In": -1.04}, "mean_basin_volumes_Å3": {"Ti": 15.1, "In": 25.4}}, "structure": {"cell": {"a": 3.335, "c": 10.011}, "sites": [["Ti", "4e", 0, 0, 0.3245], ["In", "2a", 0, 0, 0]], "relaxed_in": "r²SCAN", "starting_structure": "a calculated one, made by putting other elements into a structure from the Materials Project or the Crystallography Open Database and relaxing it with the learned potential PET-OMat"}, "ground_state": {"method": "r²SCAN", "program": "our DFT code", "energy_above_hull_meV_per_atom": 0, "magnetic_order": "antiferromagnetic"}, "notes_on_the_results": {"notes": ["The remaining notes are on the crystal's structure and ground state.", "In its magnetic order, a distortion strains the crystal by up to 1.2%, which is averaged out in the structure that is given."]}, "run_times": {"this_property": ["Our DFT code, r²SCAN single point with Bader charges (6 atoms, 2,000 k-points, spin-polarised): 29 s on 16 vCPUs (AMD EPYC)."]}}